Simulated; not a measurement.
{"formula": "C12H15ClO3", "space_group": "P-1", "property": "effective masses", "method": {"name": "r²SCAN+rVV10 without spin–orbit coupling or phonons, as the bare bands' conductivity masses, averaged over each edge's carriers at 300 K", "program": "The DFT code and BoltzTraP2 26.3.1"}, "notes": ["A carrier's mass is the harmonic mean over directions.", "The distance to the next band is the least at one k-point, among the states within 0.1 eV of the edge.", "A density-of-states mass gives the effective density of states at 300 K, and can lie under the conductivity mass where a band isn't parabolic.", "Values are capped at 50 mₑ. A heavier mass is only rough, and the interpolation's noise can make it far too light.", "Coordinates of k are in the reciprocal axes of the conventional cell.", "The remaining notes are on the crystal's structure and ground state.", "In a crystal of molecules, the gap in r²SCAN+rVV10 was typically 35 to 45% narrower than by G₀W₀ in our tests."], "values": {"electron_mass_mₑ": 16, "electron_masses_by_direction_mₑ": {"along a": 5.5, "at 7° from [011]": "over 50", "at 8° from [01−1]": "over 50"}, "electron_density_of_states_mass_mₑ": 11, "effective_density_of_conduction_states_at_300_K_per_cm3": 8.6e+20, "conduction_bottom_at": "zone-boundary point k = (0, 0, 0.5)", "distance_to_the_next_conduction_band_eV": 0.28, "hole_mass_mₑ": 26, "hole_masses_by_direction_mₑ": {"at 10° from [101]": 15, "at 29° from a": 27, "at 2° from the normal to the ac plane": "over 50"}, "hole_density_of_states_mass_mₑ": 15, "effective_density_of_valence_states_at_300_K_per_cm3": 1.5e+21, "valence_top_at": "near k = (0.36, 0.03, 0.07)", "distance_to_the_next_valence_band_eV": 0.01}, "structure": {"cell": {"a": 5.164, "b": 9.552, "c": 11.281, "alpha": 99.05, "beta": 96.61, "gamma": 92.43}, "sites": [["C", "2i", 0.0106, 0.386, 0.1471], ["C", "2i", 0.0225, 0.7595, 0.8944], ["C", "2i", 0.0819, 0.1386, 0.6865], ["C", "2i", 0.1512, 0.1463, 0.1508], ["C", "2i", 0.2003, 0.6951, 0.5763], ["C", "2i", 0.2215, 0.4383, 0.2343], ["C", "2i", 0.2171, 0.2311, 0.7998], ["C", "2i", 0.3562, 0.1989, 0.2372], ["C", "2i", 0.3806, 0.5973, 0.6302], ["C", "2i", 0.3992, 0.3451, 0.2808], ["C", "2i", 0.4031, 0.7377, 0.0341], ["C", "2i", 0.4412, 0.1618, 0.863], ["H", "2i", 0.0111, 0.0351, 0.703], ["H", "2i", 0.0781, 0.8089, 0.3555], ["H", "2i", 0.0467, 0.6343, 0.5123], ["H", "2i", 0.1221, 0.5399, 0.8853], ["H", "2i", 0.0677, 0.255, 0.8603], ["H", "2i", 0.1226, 0.0343, 0.1138], ["H", "2i", 0.1113, 0.7621, 0.6464], ["H", "2i", 0.284, 0.3321, 0.7764], ["H", "2i", 0.3106, 0.7666, 0.5311], ["H", "2i", 0.3027, 0.6518, 0.0684], ["H", "2i", 0.3677, 0.069, 0.8981], ["H", "2i", 0.4165, 0.5911, 0.333], ["H", "2i", 0.4259, 0.8757, 0.2024], ["H", "2i", 0.489, 0.126, 0.2722], ["H", "2i", 0.475, 0.3081, 0.0336], ["O", "2i", 0.2148, 0.822, 0.9791], ["O", "2i", 0.2525, 0.5781, 0.2727], ["O", "2i", 0.3427, 0.4663, 0.5984], ["Cl", "2i", 0.3021, 0.1004, 0.5734]], "relaxed_in": "r²SCAN+rVV10", "starting_structure": "a measured one from the Crystallography Open Database"}, "ground_state": {"method": "r²SCAN+rVV10", "program": "dft", "energy_above_hull_meV_per_atom": 165, "magnetic_order": "none"}, "notes_on_the_results": {"notes": ["Electrons, whose edge lies at the zone-boundary point k = (0, 0, 0.5): 5.46 mₑ along a, 520 at 7° from [011] and 790 at 8° from [01−1], with a harmonic mean of 16.1. Their density-of-states mass, with all bands and valleys, is 10.5 mₑ. At the edge's own wavevector, the next band lies 0.30 eV higher. Among the states within 0.1 eV of the edge, that vertical distance falls to about 0.28 eV.", "Holes, whose edge lies at a point near k = (0.36, 0.03, 0.07): 14.9 mₑ at 10° from [101], 26.6 at 29° from a and 100 at 2° from the normal to the ac plane, with a harmonic mean of 26.3. Their density-of-states mass, with all bands and valleys, is 15.3 mₑ. At the edge's own wavevector, the next band lies 0.08 eV lower. Among the states within 0.1 eV of the edge, that vertical distance falls to about 0.01 eV.", "The remaining notes are on the crystal's structure and ground state.", "Its volume ends 8% smaller than in the measured structure from which it began. The calculation leaves out thermal and zero-point expansion."], "on_the_method": {"known_error": "We have no test on crystals of molecules or on bands as narrow as its electrons' and holes', whose masses depend strongly on the functional, and whose real carriers often hop as small polarons."}}, "run_times": {"this_property": ["r²SCAN+rVV10 single point with band energies, 5 runs (62 atoms, 16 k-points): from 7 s (bands at 1 k-point) to 43 s (bands at 320 k-points) on 16 vCPUs (AMD EPYC), summing to 2.4 min.", "BoltzTraP2, band interpolation and Boltzmann transport (62 atoms, 5 bands, 269 irreducible k-points): 2 s on 4 vCPUs (AMD EPYC).", "Together these used 38 vCPU-minutes."]}}